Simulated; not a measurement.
{"formula": "LaZnSn", "space_group": "P-6m2", "property": "orbital make-up of the electronic states", "method": {"name": "r²SCAN, with Löwdin's projections of the states", "program": "our DFT code", "known_error": "In our tests on 61 crystals, our DFT code and VASP agreed within 0.05 eV on a centre and 1 point on a share nine times in ten, but another choice of orbitals often changes a share by 10 to 60% of itself, and typically moves a centre by 0.1 eV, or by 0.3 for an early metal's d and 0.7 for a metal's p."}, "notes": ["Our DFT code projects the states on free atoms' orbitals, made orthogonal by Löwdin's method, and our own script averages over energy, so counts and shares are approximate.", "A shell's centre is the mean energy of the middle 80% of its filled states, over all its element's atoms, and its marks are the means around their 10% and 90% points. Its count includes its share of the bonds, so a formally empty shell has one too.", "In our tests against measurement (in arXiv:1505.05245 and arXiv:2007.11150), r²SCAN put the d states of Zn and Cd 1.6 to 3.2 eV too high.", "Energies are from the Fermi level, and states are counted down to −12 eV, or −17 for La 5d, Zn 3d, Sn 5s and Sn 5p. A shell may have gaps between its marks, so its centre is a mean and needn't be a level. Weight in a distant band can pull a mark far out, and the centre too.", "Densities of states are of both spins, and are converged to about 5%, except beside narrow peaks and in dips. Those at the Fermi level are averaged over about 0.1 eV, so beside a steep edge they take in its tail.", "The rest of the states lies in shells that aren't named, such as most elements' outer s, or in no orbital, as between the atoms. Most metals' empty p shells aren't projected on, so their neighbours' counts and shares take in part of that weight.", "The d shell of La is wide enough to take in part of the neighbours' states, so its weight in the filled states and at the Fermi level can be too high.", "The f shell of La is empty in the free atom, so its count is mixed in from other states, and its weight in the filled states and at the Fermi level depends much on the projection.", "These states are calculated without spin–orbit coupling, which would split Sn 5p."], "caution": "The crystal's structure or ground state is in some doubt; see the notes after the results.", "structure": {"cell": {"a": 4.512, "c": 4.498}, "sites": [["La", "1a", 0, 0, 0], ["Zn", "1d", "1/3", "2/3", 0.5], ["Sn", "1f", "2/3", "1/3", 0.5]], "relaxed_in": "r²SCAN", "starting_structure": "a guess, made by putting other elements into a structure that a learned potential had relaxed, and scaling its cell"}, "values": {"filled_shells": {"La 5d": {"electrons_per_atom": 2.3, "centre_eV": -1.75, "lower_mark_eV": -6.4, "upper_mark_eV": -0.2}, "La 4f": {"electrons_per_atom": 0.1, "centre_eV": -1.54, "lower_mark_eV": -4.9, "upper_mark_eV": -0.2}, "Zn 3d": {"electrons_per_atom": 9.9, "centre_eV": -7.5, "lower_mark_eV": -7.8, "upper_mark_eV": -7.2}, "Sn 5s": {"electrons_per_atom": 1.4, "centre_eV": -7.68, "lower_mark_eV": -8.9, "upper_mark_eV": -4.1}, "Sn 5p": {"electrons_per_atom": 3.4, "centre_eV": -2.24, "lower_mark_eV": -5.1, "upper_mark_eV": -0.9}}, "states_at_the_fermi_level_per_eV_per_atom": 0.56, "mean_states_per_eV_per_atom_in_ranges_from_the_fermi_level": {"−1.5 to 0 eV": 0.62, "−0.3 to 0 eV": 0.64, "0 to 0.3 eV": 0.52, "0 to 1.5 eV": 0.55}, "shares_at_the_fermi_level_percent": {"La 5d": 75, "Sn 5p": 6, "La 4f": 4, "Zn 3d": 1, "the rest": 14}, "states_at_the_fermi_level_per_eV_per_atom_of_its_element": {"La 5d": 1.25, "La 4f": 0.064, "Zn 3d": 0.011, "Sn 5s": 0.006, "Sn 5p": 0.11}}, "ground_state": {"method": "r²SCAN", "program": "our DFT code", "energy_above_hull_meV_per_atom": 45, "magnetic_order": "none"}, "notes_on_the_results": {"notes": ["Within 1.5 eV of the Fermi level the density of states, per eV and atom and averaged over about 0.1 eV, is highest (1.58) at +1.40 eV. Within 1.5 eV of the Fermi level it is lowest (0.12) at +0.90 eV.", "The remaining notes are on the crystal's structure and ground state.", "The crystal lies 45 meV per atom above another structure of this formula, one from the Materials Project in space group P6_3/mmc."]}, "run_times": {"this_property": ["Our DFT code, r²SCAN single point with density of states (3 atoms, 648 k-points, 4,335-point k-mesh for the density of states): 30 s on 4 vCPUs (Intel Xeon)."]}}